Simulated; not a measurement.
{"formula": "BaYAu2", "space_group": "P4/mmm", "property": "relaxed structure and formation energy", "method": {"name": "r²SCAN", "program": "our DFT code", "known_error": "On alloys and other crystals with few anions or none in our tests, it missed measured formation enthalpies by 0.05 eV per atom and volumes by 1.5% on average. Its competing phases and elements may have used any of our builds. Put on one zero, their energies agreed within 0.13 meV per atom in nine of ten, but about one magnetic run in fifty ended in another state."}, "notes": ["A learned potential took the relaxation's first steps, and DFT finished it. No distortion of lower symmetry was looked for, except any that an order of spins or orbitals brings, so the crystal may be unstable against one.", "The values with spin–orbit coupling rest on a further run, with no atom moved. All the others leave it out. In our tests on six compounds, our DFT code and VASP differed by 0.01 eV per atom on average in the coupling's effect on the formation energy.", "The hull is built from a list of measured and predicted phases of these elements, in the same method. Most of those were relaxed by a learned potential and then loosely by DFT, which in a few left the potential's cell as it was.", "In our tests the cohesive energies of 22 transition metals missed by 0.4 eV per atom on average, and a compound carries its elements' errors in proportion.", "The states at the Fermi level are averaged over about 0.1 eV.", "The formation energy is relative to bcc Ba, hcp Y (ferromagnetic in r²SCAN, unlike the real metal; the moments lower that metal by about 40 meV per Y atom) and fcc Au.", "Our list of phases has no other structure of this formula, so none was compared."], "values": {"formation_energy_eV_per_atom": -0.811, "energy_above_hull_meV_per_atom": 62, "cohesive_energy_eV_per_atom": 4.06, "band_gap_eV": 0.0, "states_at_fermi_level_per_eV_per_atom": 0.86, "unenhanced_sommerfeld_coefficient_mJ_per_K2_per_mol_of_atoms": 2.04, "density_g_per_cm3": 9.54, "volume_Å3_per_atom": 26.99, "magnetic_order": "none", "formation_energy_with_spin_orbit_eV_per_atom": -0.83, "band_gap_with_spin_orbit_eV": 0.0, "states_at_fermi_level_with_spin_orbit_per_eV_per_atom": 0.83, "dimensions_of_bonding": 3, "is_polar": false, "nearest_neighbours_Å": {"Au–Au": 3.04, "Y–Au": 3.05, "Ba–Au": 3.53}, "neighbours": {"Ba": "8 Au at 3.53 Å, 4 Ba at 3.74 Å and 2 Y at 3.87 Å", "Y": "8 Au at 3.05 Å, 4 Y at 3.74 Å and 2 Ba at 3.87 Å", "Au": "1 Au at 3.04 Å, 4 Y at 3.05 Å and 4 Ba at 3.53 Å"}, "lowest_mixture_of_other_formulas": [{"formula": "BaAu", "space_group": "Pnma", "share_of_atoms": 0.5, "formation_energy_eV_per_atom": -0.789, "structure_is_from": "the Materials Project"}, {"formula": "YAu", "space_group": "Cmcm", "share_of_atoms": 0.5, "formation_energy_eV_per_atom": -0.957, "structure_is_from": "the Materials Project"}], "energy_above_that_mixture_meV_per_atom": 62}, "structure": {"cell": {"a": 3.735, "c": 7.737}, "sites": [["Ba", "1a", 0, 0, 0], ["Y", "1b", 0, 0, 0.5], ["Au", "2h", 0.5, 0.5, 0.3035]], "relaxed_in": "r²SCAN", "before_relaxation": {"source": "a calculated one from the Alexandria database", "space_group": "P4/mmm", "cell": {"a": 3.777, "c": 7.776}, "sites": [["Ba", "1a", 0, 0, 0], ["Y", "1b", 0, 0, 0.5], ["Au", "2h", 0.5, 0.5, 0.3028]]}}, "notes_on_the_results": {"notes": ["No lower state came from starting with parallel spins."]}, "run_times": {"relaxation_and_ground_state": ["The learned potential PET-MAD, first guess at the structure, which DFT may not use (4 atoms): 13 s on 4 vCPUs (AMD EPYC).", "Our DFT code, r²SCAN single point, 4 runs (4 atoms): from 6 s (294 k-points, light settings) to 10 s (72 k-points, spin-polarised) on 4 vCPUs (AMD EPYC), summing to 32 s.", "Our DFT code, r²SCAN relaxation (4 atoms, 384 k-points, 4 steps): 10 s on 4 vCPUs (AMD EPYC).", "Our DFT code, r²SCAN relaxation (4 atoms, 1,960 k-points, 5 steps): 16 s on 16 vCPUs (AMD EPYC).", "Our DFT code, r²SCAN single point with band energies (4 atoms, 432 k-points, bands at 205 k-points): 13 s on 4 vCPUs (AMD EPYC).", "Our DFT code, r²SCAN single point with density of states (4 atoms, 1,600 k-points): 21 s on 4 vCPUs (AMD EPYC).", "Our DFT code, r²SCAN+SOC single point with density of states (4 atoms, 1,600 k-points): 25 s on 16 vCPUs (AMD EPYC).", "Together these used 17 vCPU-minutes."]}}